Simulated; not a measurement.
{"formula": "Ga4Sb3As", "space_group": "P-43m", "property": "point defect", "of": {"defect": "As vacancy"}, "method": {"name": "DD-RSH-CAM supercell at one k-point, with the atoms held where r²SCAN+rVV10 left them after a search in PBEsol, and corrected for its size", "program": "Our DFT code for the hybrid's energies, with VASP 6.6.1 for the search and the defect's orbitals, our DFT code for the band gap and the permittivities, and pydefect 0.10.1 for the correction", "known_error": "Seven anion vacancies' levels were 0.2 eV from measured ones on average. Those checks against measurement, and any on this hybrid's levels in the notes, took its energies from VASP, and weren't repeated with our DFT code's, which are used here."}, "notes": ["Those differ slightly, which adds to the error of any difference between the runs, and can by itself fail a check.", "Charges from +3 to −3 were calculated, in a supercell of 48 atoms whose images lie 10.4 Å apart. There, at one mean-value k-point, away from Γ, VASP relaxed 19 defect structures with PBEsol, and then, with r²SCAN+rVV10, the best at each charge that the defect held. A relaxation stops, often at its first step in the second functional, once it is predicted to gain under 4 meV more in the first or 8 meV in the second, and that gain is counted. One that runs out of steps may have up to 50 meV left. The size correction (after Kumagai and Oba) uses a static permittivity of 14.5, from our DFT code's perturbation theory with r²SCAN. That functional gives this crystal a direct gap of only 0.37 eV, so the permittivity is a rough one, from a coarse k-mesh that avoids the points of high symmetry.", "The remaining notes are on the crystal's structure and ground state.", "With spin–orbit coupling a gap in r²SCAN+rVV10 is usually too narrow, so it needn't be nearer the real one than the gap without."], "caution": "The crystal's structure or ground state is in some doubt; see the notes after the results.", "values": {"host_band_gap_eV": 0.47, "stable_charges": [1, -1], "transition_levels": [{"charges": "+1/-1", "above_valence_band_eV": 0.2, "below_conduction_band_eV": 0.27}]}, "structure": {"cell": {"a": 5.993}, "sites": [["Ga", "4e", 0.241, 0.241, 0.241], ["Sb", "3c", 0, 0.5, 0.5], ["As", "1a", 0, 0, 0]], "relaxed_in": "r²SCAN+rVV10", "starting_structure": "an ordered model of a disordered alloy, made by putting other elements into a structure from the Materials Project or the Crystallography Open Database and relaxing it with the learned potential PET-OMat"}, "ground_state": {"method": "r²SCAN+rVV10", "program": "our DFT code", "energy_above_hull_meV_per_atom": 24, "magnetic_order": "none"}, "notes_on_the_results": {"notes": ["VASP then ran DD-RSH-CAM on five of the defect's structures and on the perfect cell, with the atoms held. Those are the states that were stable in r²SCAN or might become so, and the hybrid hasn't tested any other charge. The valence-band top is the perfect cell's highest level, moved by r²SCAN's step from its k-point to the true top, and the gap of 0.5 eV is DD-RSH-CAM's by our DFT code. Spin–orbit coupling is left out, and may narrow that gap by up to a few tenths of an eV. DD-RSH-CAM's share of exact exchange falls from 100% at short range to 7% at long range, which is the inverse of the crystal's electronic permittivity, and is half way between at 0.4 Å. Our DFT code then ran each of VASP's DD-RSH-CAM supercells again, with its own PAW files, starting from VASP's spins, and sought no other spin. The hybrid's energies and forces, the potentials for its size corrections and the perfect cell's levels are all our DFT code's. VASP's runs give only the shapes and heights of the defect's orbitals, which decide whether a state counts, and the atoms' shares of the spin.", "As the Fermi level rises through the gap, the defect's charge goes from +1 to −1. (+1/−1) lies 0.20 eV above the valence-band top and 0.27 eV below the conduction-band bottom. It takes more than one electron at once (negative U), and there the charge 0 lies 0.14 eV higher.", "Counting from the valence-band top, the study from r²SCAN+rVV10's energies, in HSE06's gap of 0.5 eV, has (+1/−1) at 0.21 eV. That puts (+1/−1) 0.26 eV below HSE06's conduction-band bottom.", "At a charge of +1, its 4 nearest Ga (at first 2.50 Å away) move by up to 0.7 Å outwards and 0.5 Å inwards. At a charge of −1, its 4 nearest Ga (at first 2.50 Å away) move about 0.4 Å inwards.", "The remaining notes are on the crystal's structure and ground state.", "In r²SCAN+rVV10, a gap as narrow as this crystal's is often half the real one, or less."]}, "run_times": {"this_property": ["Our DFT code, r²SCAN DFPT permittivity and Born charges with their ground state (8 atoms, 256 k-points, 256-point k-mesh for the density and further k-points of its own for the field's response): 31 s on 16 vCPUs (AMD EPYC).", "Our DFT code, RPA@r²SCAN dielectric matrix at one q-point with its ground state (8 atoms, 4 k-points, 898 empty bands, 150 eV screening cutoff): 12 s on 16 vCPUs (AMD EPYC).", "Our DFT code, DD-RSH-CAM single point (8 atoms, 5×5×5 k-mesh): 49 s on 16 vCPUs (AMD EPYC).", "Our DFT code, DD-RSH-CAM's screened stand-in single point with band energies, 2 runs (8 atoms, 5×5×5 k-mesh): 56 s (bands at 2 k-points) and 84 s (bands at 3 k-points) on 16 vCPUs (AMD EPYC).", "Our DFT code, r²SCAN single point, 2 runs (8 atoms): 6 s (54 k-points) and 9 s (256 k-points) on 4 vCPUs (AMD EPYC).", "Our DFT code, r²SCAN single point with band energies, 4 runs (8 atoms): from 7 s (108 k-points, bands at 3 k-points) to 15 s (108 k-points, bands at 51 k-points) on 4 vCPUs (AMD EPYC), summing to 39 s.", "Our DFT code, HSE06 single point with band energies, 2 runs (8 atoms, 5×5×5 k-mesh): 58 s (bands at 3 k-points) and 59 s (bands at 1 k-point) on 16 vCPUs (AMD EPYC).", "Our DFT code, r²SCAN DFPT permittivity and Born charges with their ground state (8 atoms, 54 k-points): 1.9 min on 4 vCPUs (AMD EPYC).", "Our DFT code, r²SCAN DFPT Γ-point phonons with their ground state (8 atoms, 54 k-points): 10 min on 4 vCPUs (AMD EPYC).", "pydefect, finite-size charge corrections, 30 runs: 2 to 3 s each on 4 vCPUs, summing to 62 s.", "Our DFT code, DD-RSH-CAM single point of a supercell, 6 runs (1 k-point): from 2.6 min (47 atoms) to 12 min (47 atoms, spin-polarised) on 4 vCPUs (Intel Xeon), summing to 32 min.", "Its runs, timed or not, include those on the perfect crystal, and the semilocal search for the defect's structures."]}}